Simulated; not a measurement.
{"formula": "CdV3O7", "space_group": "Pnma", "property": "magnetic ground state among collinear orders", "method": {"name": "r²SCAN+U (U = 1 eV on V)", "program": "dft", "known_error": "On oxides and halides with a U in our tests, it told rightly whether a magnet has a net moment or is an antiferromagnet in 158 of 184, missed measured ordered moments by 0.3 μB on average, and gave an order to 10 of 11 that really have none. Its competing phases and elements may have used any of our builds. Put on one zero, their energies agreed within 0.13 meV per atom in nine of ten, but about one magnetic run in fifty ended in another state."}, "notes": ["The moments are spins alone, and a site's is that within a sphere whose radius is about 0.4 of its atom's shortest bond.", "A label such as V1 counts that element's sites, in the structure's order.", "A U can give moments to a compound with one d electron that really has none, as it does the metal SrVO₃, and VO₂, whose ions really pair."], "caution": "Some of these results are doubtful; see the notes after them.", "values": {"magnetic_order": "ferromagnetic", "kind_of_order_is_decided_in_this_method": true, "net_moment_μB_per_formula_unit": 3.0, "magnetisation_T": 0.25, "site_moments_μB": {"V1": 0.7, "V2": 0.72, "O1": -0.09, "O2": -0.09}, "list_of_orders": [{"order": "parallel spins", "energy_meV_per_magnetic_atom": 0}, {"order": "spins opposed in none of the V2–V2 pairs at 3.01 Å, 1/4 of the V1–V2 pairs at 3.01 Å, 1/4 at 3.57 Å and 1/4 at 4.98 Å", "energy_meV_per_magnetic_atom": 0.7}, {"order": "spins opposed in none of the V2–V2 pairs at 3.01 Å, 1/4 of the V1–V2 pairs at 3.01 Å, 1/4 at 3.57 Å and half at 4.98 Å", "energy_meV_per_magnetic_atom": 0.8}, {"order": "spins opposed in all of the V2–V2 pairs at 3.01 Å, none of the V1–V2 pairs at 3.01 Å, all at 3.57 Å and none at 4.98 Å", "energy_meV_per_magnetic_atom": 3.3}]}, "structure": {"cell": {"a": 10.372, "b": 10.285, "c": 5.277}, "sites": [["Cd", "4c", 0.0812, 0.25, 0.1912], ["V", "4c", 0.2891, 0.25, 0.7053], ["V", "8d", 0.1843, 0.5226, 0.7139], ["O", "4c", 0.4448, 0.25, 0.6889], ["O", "8d", 0.0365, 0.5737, 0.7317], ["O", "8d", 0.2203, 0.119, 0.4725], ["O", "8d", 0.2246, 0.1193, 0.9488]], "relaxed_in": "r²SCAN+U (U = 1 eV on V)", "starting_structure": "a calculated one from the Materials Project"}, "ground_state": {"method": "r²SCAN+U", "program": "dft", "energy_above_hull_meV_per_atom": 8}, "notes_on_the_results": {"notes": ["By their coarse meshes of k-points, the list's energies can be several meV off.", "This is the lowest state found from 59 collinear starts. The list's distances and energies, per V, are from rougher runs with fewer k-points, on the structure relaxed from parallel spins. With the two compared states relaxed and with the full k-points, the best other state (spins opposed in none of the V2–V2 pairs at 3.01 Å, half of V1–V2 at 3.01 Å, half at 3.57 Å and half at 4.98 Å) lies 0.6 meV per V higher. The list leaves out further states, from +0.8 up.", "The electrons with a U may settle in several states, and this is the lowest that a search found in this cell."]}}